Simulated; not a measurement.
{"formula": "FeC6O4Cl2·3H2O", "space_group": "C2/c", "property": "band gap and magnetic moments under pressure", "method": {"name": "r²SCAN+U+rVV10 (U = 2.5 eV on Fe), from cells of slightly less and more volume with the shape and atoms relaxed, at 0 K", "program": "dft", "known_error": "In our tests of r²SCAN on nine mostly stiff crystals without moments, the gap's dE/d ln V was on average 1.0 eV from the measured one and its dE/dP 7 meV per GPa, though a soft crystal's error per GPa can be many times that, and those tests say nothing of a magnet's slopes."}, "notes": ["Its molecules, chains or layers are only weakly bound to one another, so the modulus, and any slope per GPa, is rough.", "The remaining notes are on the crystal's structure and ground state.", "In our tests on oxides, the gap in r²SCAN with a U missed measured ones by 0.5 eV on average, and was about as often too wide as too narrow.", "r²SCAN+U+rVV10 can choose the wrong magnetic order, or give one to a crystal that really has none."], "caution": "The crystal's structure or ground state is in some doubt; see the notes after the results.", "structure": {"cell": {"a": 4.81, "b": 14.031, "c": 13.687, "beta": 93.44}, "sites": [["Fe", "4e", 0, 0.1142, 0.25], ["H", "8f", 0.1235, 0.1972, 0.7911], ["H", "8f", 0.1082, 0.4823, 0.8459], ["H", "8f", 0.183, 0.0608, 0.6974], ["C", "8f", 0.0337, 0.3212, 0.4826], ["C", "8f", 0.0581, 0.2459, 0.4167], ["C", "8f", 0.2046, 0.3251, 0.5683], ["O", "4e", 0, 0.8436, 0.25], ["O", "8f", 0.1064, 0.2298, 0.1565], ["O", "8f", 0.1797, 0.3831, 0.6378], ["O", "8f", 0.2138, 0.0064, 0.1818], ["Cl", "8f", 0.2271, 0.4042, 0.0395]], "relaxed_in": "r²SCAN+U+rVV10 (U = 2.5 eV on Fe)", "starting_structure": "a measured one from the Crystallography Open Database"}, "values": {"gap_slope_with_pressure_meV_per_GPa": -101, "gap_slope_with_log_volume_eV": 2.3, "least_direct_gap_slope_with_log_volume_eV": 1.57, "log_moment_slope_with_log_volume": -0.15, "hydrostatic_bulk_modulus_GPa": 22.8}, "ground_state": {"method": "r²SCAN+U+rVV10", "program": "dft", "energy_above_hull_meV_per_atom": 200, "band_gap_eV": 0.74, "magnetic_order": "ferromagnetic", "kind_of_order_is_decided_in_this_method": false}, "notes_on_the_results": {"notes": ["With 2% less and more volume (steps of 0.02 in ln V), and the shape and atoms relaxed, in the same magnetic order, the pressure changes by +0.50 and −0.42 GPa, which is a bulk modulus of 22.8 GPa. Each 1% of volume changes a by 0.31%, b by 0.22% and c by 0.50%, and the angles too.", "The r²SCAN+U+rVV10 gap changes by −47 meV when squeezed and by +45 meV when stretched, so dE/d ln V is 2.30 eV and dE/dP is −100.8 meV per GPa.", "The least direct gap changes by −33 meV when squeezed and by +30 meV when stretched, so its dE/d ln V is 1.57 eV and its dE/dP is −69.0 meV per GPa.", "The integral of the spin density's size, which is 0.19 μB per atom, changes by +0.32% when squeezed and by −0.27% when stretched, so d ln m/d ln V is −0.15. The net moment doesn't change.", "The remaining notes are on the crystal's structure and ground state.", "Its volume ends 6% smaller than in the measured structure from which it began. The calculation leaves out thermal and zero-point expansion.", "The magnetic order is undecided, since the lowest states are too close to rank with confidence."]}, "run_times": {"this_property": ["r²SCAN+U+rVV10 relaxation in a fixed cell, 9 runs (44 atoms, 96 k-points, spin-polarised): from 44 s (1 step) to 2.4 min (7 steps) on 16 vCPUs (AMD EPYC), summing to 16 min.", "r²SCAN+U+rVV10 single point with band energies, 3 runs (44 atoms, 96 k-points, bands at 34 k-points, spin-polarised): 49 to 53 s each on 16 vCPUs (AMD EPYC), summing to 2.5 min.", "Together these used 4.9 vCPU-hours."]}}